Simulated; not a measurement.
{"formula": "Y3ZnGa3", "space_group": "C2/m", "property": "magnetic ground state among collinear orders", "method": {"name": "r²SCAN", "program": "dft", "known_error": "On metals with no moment on V to Ni or in an f shell in our tests, it told rightly whether a magnet has a net moment or is an antiferromagnet in 4 of 7, gave moments to 7 of 18 that have no magnetic order, and made weak magnets' moments several times too large. Its competing phases and elements may have used any of our builds. Put on one zero, their energies agreed within 0.13 meV per atom in nine of ten, but about one magnetic run in fifty ended in another state."}, "notes": ["The moments are spins alone, and a site's is that within a sphere whose radius is about 0.4 of its atom's shortest bond.", "A label such as Y1 counts that element's sites, in the structure's order.", "The polarisation is averaged over about 0.1 eV."], "caution": "Some of these results are doubtful; see the notes after them.", "values": {"magnetic_order": "ferromagnetic", "kind_of_order_is_decided_in_this_method": true, "net_moment_μB_per_formula_unit": 0.65, "magnetisation_T": 0.049, "site_moments_μB": {"Y1": 0.05, "Y2": 0.11, "Y3": 0.1}, "spin_polarisation_at_fermi_level_percent": 29, "list_of_orders": [{"order": "parallel spins", "energy_meV_per_magnetic_atom": 0}, {"order": "no moments", "energy_meV_per_magnetic_atom": 23}]}, "structure": {"cell": {"a": 10.723, "b": 4.344, "c": 14.166, "beta": 110.52}, "sites": [["Y", "4i", 0.038, 0, 0.3812], ["Y", "4i", 0.1021, 0, 0.9213], ["Y", "4i", 0.2435, 0, 0.2228], ["Zn", "4i", 0.2531, 0, 0.6059], ["Ga", "4i", 0.3706, 0, 0.4554], ["Ga", "4i", 0.3894, 0, 0.9252], ["Ga", "4i", 0.463, 0, 0.7677]], "relaxed_in": "r²SCAN", "starting_structure": "a calculated one from the Alexandria database"}, "ground_state": {"method": "r²SCAN", "program": "dft", "energy_above_hull_meV_per_atom": 18}, "notes_on_the_results": {"notes": ["By their coarse meshes of k-points, the list's energies can be several meV off.", "DFT often gives a metal weak moments that the real one lacks, so this one's may not be real.", "This is the lowest state found from seven collinear starts. The list's distances and energies, per magnetic atom, are from rougher runs with fewer k-points, on the structure relaxed from parallel spins. With the two compared states relaxed and with the full k-points, the best other state lies 19.1 meV per magnetic atom higher. The atoms that count as magnetic here are 2/3 of the Y."]}}